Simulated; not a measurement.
{"material": "P6/mmm LaGa₂(0001) on Pnma Cr₃C(010)", "family": "joints between two conductors", "design": {"substrate": "Cr3C", "film": "LaGa2", "fit": 1}, "method": "One abrupt interface between two stoichiometric slabs in vacuum, at 0 K, with the film strained to the substrate. Indices are on the axes of each space group's standard setting. Each crystal was relaxed beforehand in r²SCAN+rVV10 in VASP. The learned potential PET-MAD ranked its faces and endings, and with D3 chose the arrangement, and but for magnetic metals and some other magnets set the film's thinning and inner displacements and each slab's far face, which DFT holds as they are. r²SCAN+rVV10 in our DFT code (PAW, 480 eV, dipole correction) relaxed up to 6 Å on each side of the interface, and the same atoms of each slab alone, for up to three pairs of endings. The values are those of the pair with the highest work of separation less the cost of its two cuts, which is the potential's less what the bare slabs gain in DFT.", "check_against_measurements": {"summary": "The works were compared with published values for 30 pairs. The 6 pairs of solid elements, whose values rest on estimated surface energies, were 0.27 J/m² off (root mean square), but the 24 of a metal on a carbide, nitride or boride, mostly measured as liquid drops and then raised by 28% (the median by which the solid metals' calculated surface energies exceed their liquids' measured surface tensions), were 1.3 J/m² too high on average, and their differences hardly beat predicting none (1.15 against 1.26 J/m²). The work functions of 41 faces, nearly all of elements, were 0.31 eV off, and 0.11 eV too low on average. Works between other compounds, and the distance, are unchecked. About a fifth of the library was added after this comparison: most of its magnets, ordered alloys and semimetals, every crystal of over 24 atoms, and those with Pr, Nd or a noble gas.", "properties": {"work of separation": {"bar": "missed, with an error in a change of 1.18 J/m², against a bar of 0.45 and 1.44 for predicting no change", "least_change_taken_as_resolved": "1.45 J/m²"}, "contact potential": {"bar": "missed, with an error in a change of 0.41 eV, against a bar of 0.30 and 0.82 for predicting no change", "least_change_taken_as_resolved": "0.45 eV"}}}, "warnings": ["Nothing tests how far the two crystals would react in time, or whether this interface could be grown. Other faces, endings or oxygen contents can give very different values."], "substrate": {"formula": "Cr3C", "space_group": "Pnma", "lattice_lengths_A": [5.187, 6.558, 4.47], "face": "(010)", "cells_in_the_ending": 1, "outer_planes_before_relaxing": "Cr₂, Cr₂ at 0.7 Å, Cr₂C₂ at 2.0 Å", "on_the_relaxed_bare_face": "each element's outermost atom lies at a depth of 0.0 Å for Cr and 1.9 Å for C", "bare_work_function_eV": 4.73}, "film": {"formula": "LaGa2", "space_group": "P6/mmm", "lattice_lengths_A": [4.283, 4.283, 4.457], "face": "(0001)", "cells_in_the_ending": 1, "outer_planes_before_relaxing": "Ga₂, La at 2.2 Å", "on_the_relaxed_bare_face": "each element's outermost atom lies at a depth of 0.0 Å for Ga and 1.7 Å for La", "note": "The lattice lengths are the unstrained crystal's, and the bare levels the strained film's.", "bare_work_function_eV": 4.2}, "fit": "4 cells of LaGa₂(0001) on 3 of Cr₃C(010), with [11-20] along [001], in 69.6 Å² and 132 atoms; the film is strained by +4.9% and +4.4% in the plane and −5.0% along its normal", "values": {"work_of_separation_J_per_m2": 3.86, "shortest_distance_across_A": 2.44, "contact_potential_eV": -0.53}, "standard_errors": {}, "definitions": {"work_of_separation_J_per_m2": "The energy to part the interface into two relaxed slabs, with the film still strained.", "shortest_distance_across_A": "The shortest distance between an atom of the substrate and one of the film.", "contact_potential_eV": "The film's work function less the substrate's, on the bare faces that join."}, "search": ["the learned potential PET-MAD, with D3's dispersion, relaxed 48 placings of 6 pairs of endings, and has a work of separation of 3.85 J/m² for this one", "Cr₃C ends, before relaxing and in one cell of its face, in Cr₂, Cr₂ at 0.7 Å, Cr₂C₂ at 2.0 Å", "LaGa₂ ends, before relaxing and in one cell of its face, in Ga₂, La at 2.2 Å"], "other_endings": ["in the same DFT with Cr₃C ending in Cr₂, Cr₂C₂ at 1.3 Å, Cr₂ at 2.6 Å, which ranks 0.58 J/m² behind: contact potential −0.11 eV and work of separation 3.54 J/m², with a bare work function of 4.31 eV for Cr₃C and Ga–Cr nearest across (its joined cell's furthest atom, of Ga, moved 0.46 Å)", "in the same DFT with LaGa₂ ending in La, Ga₂ at 2.2 Å, which ranks 1.02 J/m² behind: contact potential −1.60 eV and work of separation 2.83 J/m², with a bare work function of 3.13 eV for LaGa₂ and La–Cr nearest across (its joined cell's furthest atom, of Cr, moved 0.75 Å)"], "bonding": "shortest distance across 2.44 Å (Ga–Cr, the film's atom first); contacts within 1.17 times their covalent radii and 0.7 Å of both atoms' shortest: Ga–Cr 43.1 per nm² at 2.44–3.05 Å", "structure": {"cell_A": [[4.47, 0.0, 0.0], [0.0, 15.561, 0.0], [0.0, 0.0, 38.4]], "symbols": "Cr Cr C C Cr Cr Cr Cr Cr Cr C C Cr Cr Cr Cr Cr Cr C C Cr Cr Cr Cr Cr Cr C C Cr Cr Cr Cr Cr Cr C C Cr Cr Cr Cr Cr Cr C C Cr Cr Cr Cr Cr Cr C C Cr Cr Cr Cr Cr Cr C C Cr Cr Cr Cr Cr Cr C C Cr Cr Cr Cr Cr Cr C C Cr Cr Cr Cr Cr Cr C C Cr Cr Cr Cr Cr Cr C C Cr Cr Cr Cr La Ga Ga La Ga Ga La Ga Ga La Ga Ga La Ga Ga La Ga Ga La Ga Ga La Ga Ga La Ga Ga La Ga Ga La Ga Ga La Ga Ga", "substrate_atoms": 96, "positions_from_the_learned_potential_A": [[3.82, 5.1, 7.44], [2.88, 2.51, 7.45], [0.19, 3.29, 7.47], [2.04, 0.69, 7.47], [0.68, 1.66, 8.46], [1.55, 4.25, 8.46], [3.76, 3.51, 9.34], [2.95, 0.91, 9.34], [0.71, 0.16, 10.54], [1.53, 2.75, 10.54], [4.18, 1.93, 10.57], [2.53, 4.52, 10.58], [2.95, 0.9, 11.84], [3.76, 3.5, 11.84], [1.52, 4.28, 12.57], [0.71, 1.69, 12.57], [3.78, 5.06, 13.85], [2.92, 2.46, 13.85], [0.32, 3.25, 13.85], [1.92, 0.65, 13.85], [0.69, 1.7, 15.1], [1.55, 4.28, 15.13], [3.82, 3.55, 15.9], [2.91, 0.96, 15.89], [0.69, 0.2, 17.07], [1.58, 2.76, 17.19], [4.16, 1.98, 17.14], [2.58, 4.56, 17.13], [3.02, 0.83, 18.4], [3.85, 3.53, 18.44], [1.86, 4.33, 19.18], [0.63, 1.68, 19.14], [3.82, 10.29, 7.44], [2.88, 7.69, 7.45], [0.19, 8.47, 7.47], [2.04, 5.88, 7.47], [0.68, 6.84, 8.46], [1.55, 9.43, 8.46], [3.76, 8.69, 9.34], [2.95, 6.1, 9.34], [0.71, 5.34, 10.54], [1.53, 7.94, 10.54], [4.18, 7.11, 10.57], [2.53, 9.71, 10.58], [2.95, 6.09, 11.84], [3.76, 8.68, 11.84], [1.52, 9.47, 12.57], [0.71, 6.88, 12.57], [3.78, 10.24, 13.85], [2.92, 7.65, 13.85], [0.32, 8.43, 13.85], [1.92, 5.84, 13.85], [0.67, 6.84, 15.1], [1.54, 9.46, 15.06], [3.78, 8.72, 15.84], [2.9, 6.14, 15.89], [0.69, 5.37, 17.21], [1.46, 8.05, 17.1], [4.15, 7.15, 17.1], [2.52, 9.76, 16.92], [2.9, 6.18, 18.36], [3.47, 8.72, 18.37], [0.89, 9.54, 19.36], [0.86, 7.18, 19.0], [3.82, 15.47, 7.44], [2.88, 12.88, 7.45], [0.19, 13.66, 7.47], [2.04, 11.07, 7.47], [0.68, 12.03, 8.46], [1.55, 14.62, 8.46], [3.76, 13.88, 9.34], [2.95, 11.28, 9.34], [0.71, 10.53, 10.54], [1.53, 13.13, 10.54], [4.18, 12.3, 10.57], [2.53, 14.89, 10.58], [2.95, 11.28, 11.84], [3.76, 13.87, 11.84], [1.52, 14.66, 12.57], [0.71, 12.06, 12.57], [3.78, 15.43, 13.85], [2.92, 12.84, 13.85], [0.32, 13.62, 13.85], [1.92, 11.03, 13.85], [0.68, 12.05, 15.09], [1.57, 14.63, 15.08], [3.79, 13.91, 15.89], [2.93, 11.35, 15.83], [0.71, 10.53, 17.17], [1.53, 13.15, 17.15], [4.17, 12.3, 17.13], [2.53, 14.91, 17.11], [2.96, 11.17, 18.3], [3.66, 13.81, 18.4], [1.2, 14.89, 19.0], [0.99, 12.07, 19.03], [0.63, 0.75, 30.96], [0.63, 13.71, 29.21], [2.87, 15.01, 29.22], [0.64, 0.75, 26.96], [0.63, 13.72, 24.96], [2.87, 15.01, 24.96], [0.73, 0.7, 22.71], [0.67, 13.62, 21.03], [3.15, 15.11, 20.66], [2.87, 12.42, 30.96], [2.87, 9.82, 29.21], [0.63, 11.12, 29.22], [2.87, 12.42, 26.96], [2.87, 9.83, 24.96], [0.63, 11.12, 24.96], [2.92, 12.54, 22.9], [3.06, 10.14, 20.61], [0.74, 11.1, 21.46], [0.63, 8.53, 30.96], [0.63, 5.93, 29.21], [2.87, 7.23, 29.22], [0.64, 8.53, 26.96], [0.63, 5.94, 24.96], [2.87, 7.23, 24.96], [0.66, 8.38, 22.66], [4.26, 5.36, 20.29], [2.87, 7.51, 20.61], [2.87, 4.64, 30.96], [2.87, 2.04, 29.21], [0.63, 3.34, 29.22], [2.87, 4.64, 26.96], [2.87, 2.04, 24.96], [0.63, 3.34, 24.96], [2.71, 4.69, 22.84], [2.85, 2.17, 20.58], [0.57, 3.26, 21.19]], "relaxed_positions_A": [[3.82, 5.1, 7.44], [2.88, 2.51, 7.45], [0.19, 3.29, 7.47], [2.04, 0.69, 7.47], [0.68, 1.66, 8.46], [1.55, 4.25, 8.46], [3.76, 3.51, 9.34], [2.95, 0.91, 9.34], [0.71, 0.16, 10.54], [1.53, 2.75, 10.54], [4.18, 1.93, 10.57], [2.53, 4.52, 10.58], [2.95, 0.9, 11.84], [3.76, 3.5, 11.84], [1.52, 4.28, 12.57], [0.71, 1.69, 12.57], [3.78, 5.06, 13.85], [2.92, 2.46, 13.85], [0.32, 3.25, 13.85], [1.92, 0.65, 13.85], [0.73, 1.7, 15.12], [1.52, 4.29, 15.14], [3.78, 3.51, 15.88], [2.95, 0.91, 15.89], [0.67, 0.14, 17.07], [1.58, 2.72, 17.15], [4.18, 1.96, 17.11], [2.58, 4.52, 17.12], [2.98, 0.89, 18.37], [3.87, 3.51, 18.44], [1.86, 4.24, 19.13], [0.57, 1.6, 19.16], [3.82, 10.29, 7.44], [2.88, 7.69, 7.45], [0.19, 8.47, 7.47], [2.04, 5.88, 7.47], [0.68, 6.84, 8.46], [1.55, 9.43, 8.46], [3.76, 8.69, 9.34], [2.95, 6.1, 9.34], [0.71, 5.34, 10.54], [1.53, 7.94, 10.54], [4.18, 7.11, 10.57], [2.53, 9.71, 10.58], [2.95, 6.09, 11.84], [3.76, 8.68, 11.84], [1.52, 9.47, 12.57], [0.71, 6.88, 12.57], [3.78, 10.24, 13.85], [2.92, 7.65, 13.85], [0.32, 8.43, 13.85], [1.92, 5.84, 13.85], [0.7, 6.86, 15.12], [1.52, 9.47, 15.09], [3.76, 8.7, 15.85], [2.93, 6.11, 15.88], [0.71, 5.35, 17.21], [1.5, 7.99, 17.08], [4.16, 7.14, 17.12], [2.53, 9.75, 16.99], [2.92, 6.12, 18.37], [3.5, 8.69, 18.41], [0.93, 9.54, 19.3], [0.88, 7.13, 19.0], [3.82, 15.47, 7.44], [2.88, 12.88, 7.45], [0.19, 13.66, 7.47], [2.04, 11.07, 7.47], [0.68, 12.03, 8.46], [1.55, 14.62, 8.46], [3.76, 13.88, 9.34], [2.95, 11.28, 9.34], [0.71, 10.53, 10.54], [1.53, 13.13, 10.54], [4.18, 12.3, 10.57], [2.53, 14.89, 10.58], [2.95, 11.28, 11.84], [3.76, 13.87, 11.84], [1.52, 14.66, 12.57], [0.71, 12.06, 12.57], [3.78, 15.43, 13.85], [2.92, 12.84, 13.85], [0.32, 13.62, 13.85], [1.92, 11.03, 13.85], [0.7, 12.06, 15.11], [1.54, 14.64, 15.09], [3.75, 13.88, 15.9], [2.95, 11.32, 15.85], [0.69, 10.48, 17.17], [1.52, 13.11, 17.13], [4.15, 12.29, 17.15], [2.52, 14.89, 17.13], [2.95, 11.19, 18.36], [3.63, 13.82, 18.46], [1.2, 14.89, 19.01], [0.94, 12.14, 19.01], [0.61, 0.75, 31.04], [0.61, 13.71, 29.29], [2.84, 15.01, 29.3], [0.61, 0.74, 27.04], [0.61, 13.71, 25.04], [2.84, 15.01, 25.04], [0.7, 0.68, 22.76], [0.68, 13.64, 21.04], [3.14, 15.15, 20.67], [2.84, 12.42, 31.04], [2.84, 9.82, 29.29], [0.61, 11.12, 29.3], [2.85, 12.42, 27.04], [2.84, 9.82, 25.04], [0.61, 11.12, 25.04], [2.91, 12.53, 22.84], [3.08, 9.97, 20.67], [0.74, 11.07, 21.35], [0.61, 8.53, 31.04], [0.61, 5.93, 29.29], [2.84, 7.23, 29.3], [0.61, 8.53, 27.04], [0.61, 5.93, 25.04], [2.84, 7.23, 25.04], [0.63, 8.39, 22.69], [4.31, 5.35, 20.32], [2.8, 7.39, 20.66], [2.84, 4.64, 31.04], [2.84, 2.04, 29.29], [0.61, 3.33, 29.3], [2.85, 4.64, 27.04], [2.84, 2.04, 25.04], [0.61, 3.34, 25.04], [2.67, 4.7, 22.82], [2.83, 2.15, 20.6], [0.57, 3.22, 21.17]], "largest_force_eV_per_A": 0.032}, "run_times": ["structure search with the learned potential PET-MAD and D3 (132 atoms): 258 s on 16 vCPUs (AMD EPYC).", "r²SCAN+rVV10 relaxation of a slab in our DFT code, 5 runs (36 to 132 atoms): 192 to 4,956 s each on 16 vCPUs (Intel Xeon).", "r²SCAN+rVV10 single point of a slab in our DFT code, 4 runs (36 to 132 atoms): 177 to 3,087 s each on 16 vCPUs (Intel Xeon).", "r²SCAN+rVV10 relaxation of a slab in our DFT code, 3 runs (96 to 132 atoms): 128 to 1,587 s each on 16 vCPUs (AMD EPYC, Intel Xeon).", "r²SCAN+rVV10 single point of a slab in our DFT code, 3 runs (96 to 132 atoms): 77 to 424 s each on 16 vCPUs (Intel Xeon)."]}